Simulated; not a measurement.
{"formula": "C12H11N2O8V", "space_group": "P2_1/m", "property": "band gap", "method": {"name": "HSE06, without phonons or spin–orbit coupling, but for the values that name the coupling", "program": "dft", "known_error": ""}, "notes": ["Coordinates of k are in the reciprocal axes of the conventional cell."], "values": {"band_gap_eV": 3.2, "gap_type": "indirect", "valence_top_at": "zone-boundary point k = (0, 0, 0.5)", "conduction_bottom_at": "zone-boundary point k = (0.5, 0, 0)", "least_direct_gap_eV": 3.33, "least_direct_gap_at": "zone-boundary point k = (0, 0, 0.5)", "band_gap_with_spin_orbit_eV": 3.2}, "structure": {"cell": {"a": 7.766, "b": 6.222, "c": 13.812, "beta": 94.77}, "sites": [["N", "2e", 0.128, 0.25, 0.1122], ["N", "2e", 0.6703, 0.25, 0.6204], ["H", "2e", 0.0227, 0.25, 0.4452], ["H", "2e", 0.1003, 0.25, 0.6256], ["H", "2e", 0.197, 0.25, 0.8773], ["H", "2e", 0.4333, 0.25, 0.4275], ["H", "2e", 0.5041, 0.25, 0.9512], ["H", "2e", 0.5586, 0.25, 0.1326], ["H", "2e", 0.571, 0.25, 0.6687], ["H", "2e", 0.7153, 0.25, 0.3817], ["H", "2e", 0.859, 0.25, 0.7355], ["H", "4f", 0.356, 0.1268, 0.7474], ["V", "2e", 0.9224, 0.25, 0.2008], ["C", "2e", 0.0948, 0.25, 0.0164], ["C", "2e", 0.2274, 0.25, 0.9551], ["C", "2e", 0.2884, 0.25, 0.1533], ["C", "2e", 0.2888, 0.25, 0.2611], ["C", "2e", 0.397, 0.25, 0.997], ["C", "2e", 0.4288, 0.25, 0.0978], ["C", "2e", 0.6238, 0.25, 0.5243], ["C", "2e", 0.7518, 0.25, 0.459], ["C", "2e", 0.8373, 0.25, 0.6569], ["C", "2e", 0.9037, 0.25, 0.9895], ["C", "2e", 0.9227, 0.25, 0.4955], ["C", "2e", 0.9674, 0.25, 0.5957], ["O", "2e", 0.136, 0.25, 0.2911], ["O", "2e", 0.4249, 0.25, 0.3139], ["O", "2e", 0.4346, 0.25, 0.7493], ["O", "2e", 0.4561, 0.25, 0.5006], ["O", "2e", 0.8169, 0.25, 0.0666], ["O", "2e", 0.8397, 0.25, 0.9059], ["O", "4f", 0.1695, 0.5364, 0.7605]], "relaxed_in": "r²SCAN+rVV10", "starting_structure": "a measured one from the Crystallography Open Database"}, "ground_state": {"method": "r²SCAN+rVV10", "program": "dft", "energy_above_hull_meV_per_atom": 186, "band_gap_eV": 2.39, "magnetic_order": "none"}, "notes_on_the_results": {"notes": ["Spin–orbit coupling doesn't change the gap in r²SCAN on this structure, and so is taken not to change HSE06's."]}, "run_times": {"this_property": ["HSE06 single point with band energies (68 atoms, 18 k-points, bands at 6 k-points): 34 s on 32 vCPUs (AMD EPYC).", "r²SCAN single point, 2 runs (68 atoms): 8 s (18 k-points) and 16 s (60 k-points) on 16 vCPUs (AMD EPYC).", "r²SCAN single point with band energies, 2 runs (68 atoms, 18 k-points): 21 s (bands at 57 k-points) and 33 s (bands at 89 k-points) on 16 vCPUs (AMD EPYC).", "r²SCAN+SOC single point with band energies (68 atoms, 18 k-points, with a search for the band edges over many further k-points): 31 s on 16 vCPUs (AMD EPYC).", "Together these used 47 vCPU-minutes.", "Of these, the runs added for a study of the band edges with spin–orbit coupling (methods run: r²SCAN, r²SCAN+SOC) used 29 vCPU-minutes.", "A calculation may also rest on runs that weren't added for it."]}}